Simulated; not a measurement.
{"conductor": "Ta2N (anti-CdI2 type)", "space_group": "P-3m1 (164)", "shape": "a free-standing (01-11) film with both faces ending in Ta that, as cut, lies 0.18 Å above the next layer, of N", "atoms_in_the_bare_cut's_repeat": "Ta16N8", "nominal_thickness_nm_at_r²SCAN's_lattice": 1.87, "series": ["The (01-11) films of Ta2N (anti-CdI2 type) with both faces ending in Ta that, as cut, lies 0.18 Å above the next layer, of N", "Conductors' bare films of about 1.8 nm in thickness"], "about": "The ballistic conductance counts the channels that are open along the current, with the atoms at rest. It's the most that this perfect periodic structure could pass, with ideal contacts, and isn't a resistivity: a real line conducts far less once it's longer than a mean free path, and roughness can scatter its surface's states most.", "method": "Plane-wave PAW DFT in VASP, in r²SCAN, PBEsol, RPBE and PBEsol+SOC, at 450 eV, with the datasets N and Ta_pv, about 15 Å of vacuum and no dipole correction. The structure is r²SCAN's, and in PBEsol and RPBE it's scaled evenly to that method's own bulk volume, without being relaxed again. PBEsol+SOC adds spin–orbit coupling to PBEsol's converged potential, without further self-consistency. The self-consistent run, which gives the work function, has a Gaussian smearing of 0.06 eV, and k-points that span 60 Å or more. In its fixed potential we took the bands and their slopes at 150 k-points in r²SCAN. Our own script then continued each level linearly across its cell of that mesh, found the chemical potential at 300 K, and averaged the number of open channels over the electrons' energies. The bulk's values are calculated likewise, along the same direction. The nominal thickness is that of a layer that holds the conductor's atoms at the bulk's mean volume for an atom. The excess energy is at 0 K, over as much of the bulk crystal as its atoms make. 1 fΩ m² is 10⁻¹⁵ Ω m², and one quantum is 77.5 µS.", "structure_found_by": "It's a flat cut through the crystal. It keeps r²SCAN's bulk lattice along its plane, in the shortest repeat. PBEsol relaxed all its atoms, both as cut and from a shaken start with no symmetry. The shaken one ended no lower, to within 8 meV, so r²SCAN then relaxed the other. Longer repeats and other packings weren't searched, so it needn't be the lowest form, and a real film might reconstruct or break up. r²SCAN's relaxation has 0.1 eV of smearing, and k-points that span 40 Å or more. With those it also tried a start with parallel moments and one with mixed signs. No moment of 0.1 μB stayed that lowers the cell by 3 meV, so the final runs start with no spin.", "tests": "Our sums gave free electrons' exact conductance within 1% in one, two and three dimensions, but they can miscount at a node or a small gap, usually upwards, unless the mesh there is very fine. Several metals' bulk conductances are within about 1% of those that a second code, our DFT code, gave by another method, and CoSi's and CuAl2's within 3%. A finer mesh moved most tested bulks' by at most about 1%. In seven films, of Cu, Ru, Mo, NiAl, MoP, CoSi and NbAs, a cutoff of 600 eV, 5 Å more vacuum, denser k-points or a finer mesh for the bands moved r²SCAN's conductance by at most 1.1%, its excess energy by 0.4% and its work function by 0.03 eV (0.7%). ", "lab_check": "The conductance hasn't been checked against measurements. The work functions missed our check, on 24 clean faces of ten elements, in films of 1.5 nm or more, against Derry, Kern and Worth's recommended values (as arXiv:1902.07811 quotes them). On average r²SCAN's were 0.28 eV (5.9%) off, PBEsol's 0.20 eV (4.2%) and RPBE's 0.41 eV (8.7%), mostly too low, where our mark was 5%. Their changes between faces were 38 to 43% off, against a mark of 35%, though about 89% had the right sign.", "results": {"r²SCAN": {"ballistic_conductance_along": {"[2-1-10]": {"in_quanta_of_2e2_over_h_per_nm_of_width": 14.8, "per_area_of_the_cross_section_per_fOhm_m2": 0.614, "the_bulk's_per_fOhm_m2": 0.703, "over_the_bulk's": 0.873, "quanta_with_the_chemical_potential_shifted_by_eV": {"-0.2": 11.1, "-0.1": 12.9, "+0.1": 15.2, "+0.2": 15.5}, "conductivity_over_the_bulk's_if_all_states_had_one_lifetime": 0.592}, "[11-2-3]": {"in_quanta_of_2e2_over_h_per_nm_of_width": 14.3, "per_area_of_the_cross_section_per_fOhm_m2": 0.591, "the_bulk's_per_fOhm_m2": 0.868, "over_the_bulk's": 0.681, "quanta_with_the_chemical_potential_shifted_by_eV": {"-0.2": 11.3, "-0.1": 12.7, "+0.1": 15.2, "+0.2": 16.2}, "conductivity_over_the_bulk's_if_all_states_had_one_lifetime": 0.397}}, "density_of_states_at_the_chemical_potential_per_eV_and_atom_of_the_conductor": 0.551, "the_bulk's_density_of_states": 0.38, "work_function_eV": 3.77, "excess_energy_eV_per_atom": 0.174, "excess_energy_per_nominal_surface_J_m2": 1.96}, "PBEsol": {"lengths_scaled_by": 0.9957, "ballistic_conductance_along": {"[2-1-10]": {"in_quanta_of_2e2_over_h_per_nm_of_width": 14.9, "per_area_of_the_cross_section_per_fOhm_m2": 0.618, "the_bulk's_per_fOhm_m2": 0.692, "over_the_bulk's": 0.894, "quanta_with_the_chemical_potential_shifted_by_eV": {"-0.2": 11.1, "-0.1": 13.0, "+0.1": 15.4, "+0.2": 15.3}, "conductivity_over_the_bulk's_if_all_states_had_one_lifetime": 0.593}, "[11-2-3]": {"in_quanta_of_2e2_over_h_per_nm_of_width": 14.0, "per_area_of_the_cross_section_per_fOhm_m2": 0.582, "the_bulk's_per_fOhm_m2": 0.853, "over_the_bulk's": 0.683, "quanta_with_the_chemical_potential_shifted_by_eV": {"-0.2": 10.9, "-0.1": 12.1, "+0.1": 15.0, "+0.2": 16.0}, "conductivity_over_the_bulk's_if_all_states_had_one_lifetime": 0.379}}, "density_of_states_at_the_chemical_potential_per_eV_and_atom_of_the_conductor": 0.594, "the_bulk's_density_of_states": 0.377, "work_function_eV": 3.92, "excess_energy_eV_per_atom": 0.188, "excess_energy_per_nominal_surface_J_m2": 2.13}, "RPBE": {"lengths_scaled_by": 1.009, "ballistic_conductance_along": {"[2-1-10]": {"in_quanta_of_2e2_over_h_per_nm_of_width": 14.7, "per_area_of_the_cross_section_per_fOhm_m2": 0.605, "the_bulk's_per_fOhm_m2": 0.679, "over_the_bulk's": 0.89, "quanta_with_the_chemical_potential_shifted_by_eV": {"-0.2": 10.8, "-0.1": 12.6, "+0.1": 15.0, "+0.2": 15.2}, "conductivity_over_the_bulk's_if_all_states_had_one_lifetime": 0.593}, "[11-2-3]": {"in_quanta_of_2e2_over_h_per_nm_of_width": 14.0, "per_area_of_the_cross_section_per_fOhm_m2": 0.573, "the_bulk's_per_fOhm_m2": 0.838, "over_the_bulk's": 0.684, "quanta_with_the_chemical_potential_shifted_by_eV": {"-0.2": 10.5, "-0.1": 12.0, "+0.1": 15.3, "+0.2": 16.0}, "conductivity_over_the_bulk's_if_all_states_had_one_lifetime": 0.389}}, "density_of_states_at_the_chemical_potential_per_eV_and_atom_of_the_conductor": 0.609, "the_bulk's_density_of_states": 0.4, "work_function_eV": 3.66, "excess_energy_eV_per_atom": 0.149, "excess_energy_per_nominal_surface_J_m2": 1.64}, "PBEsol+SOC": {"lengths_scaled_by": 0.9957, "ballistic_conductance_along": {"[2-1-10]": {"in_quanta_of_2e2_over_h_per_nm_of_width": 13.4, "per_area_of_the_cross_section_per_fOhm_m2": 0.557, "the_bulk's_per_fOhm_m2": 0.655, "over_the_bulk's": 0.851, "quanta_with_the_chemical_potential_shifted_by_eV": {"-0.2": 10.6, "-0.1": 12.2, "+0.1": 13.9, "+0.2": 14.6}, "conductivity_over_the_bulk's_if_all_states_had_one_lifetime": 0.564}, "[11-2-3]": {"in_quanta_of_2e2_over_h_per_nm_of_width": 12.5, "per_area_of_the_cross_section_per_fOhm_m2": 0.521, "the_bulk's_per_fOhm_m2": 0.804, "over_the_bulk's": 0.648, "quanta_with_the_chemical_potential_shifted_by_eV": {"-0.2": 10.5, "-0.1": 11.1, "+0.1": 13.7, "+0.2": 15.0}, "conductivity_over_the_bulk's_if_all_states_had_one_lifetime": 0.354}}, "density_of_states_at_the_chemical_potential_per_eV_and_atom_of_the_conductor": 0.559, "the_bulk's_density_of_states": 0.367}}, "agreement_on_the_conductance_per_area": {"[2-1-10]": {"range_across_methods_as_percent_of_their_mean": 10, "it_is": "below the bulk's in every method"}, "[11-2-3]": {"range_across_methods_as_percent_of_their_mean": 12, "it_is": "below the bulk's in every method"}}, "inside_the_film": {"about": "In r²SCAN. The shares of the conductance along [2-1-10] weigh each state by its projections on the atoms' spheres, which favour d orbitals.", "layers": 24, "spacings_of_the_top_layers_in_the_bulk_and_here_A": [[0.177, -0.117], [0.177, 0.355], [1.985, 1.975]], "percent_of_the_conductance_by_layer_from_the_top": [["Ta", 6.7], ["N", 0.7], ["Ta", 4.5], ["Ta", 7.3], ["N", 0.8], ["Ta", 5.5], ["Ta", 5.7], ["N", 0.8], ["Ta", 5.3], ["Ta", 5.9], ["N", 0.8], ["Ta", 5.8], ["Ta", 5.8], ["N", 0.8], ["Ta", 5.9], ["Ta", 5.3], ["N", 0.8], ["Ta", 5.7], ["Ta", 5.5], ["N", 0.8], ["Ta", 7.3], ["Ta", 4.5], ["N", 0.7], ["Ta", 6.7]]}, "structure_in_r²SCAN": {"repeat_A": [[3.0754, 0.0, 0.0], [1.5377, 5.5731, 0.0]], "currents'_directions": {"[2-1-10]": [1.0, 0.0, 0.0], "[11-2-3]": [0.266, 0.964, 0.0]}, "atoms_A": [["Ta", 4.613, 1.928, 7.642], ["N", 4.613, -2.173, 7.525], ["Ta", 3.075, -0.677, 7.88], ["Ta", 4.613, -2.296, 9.855], ["N", 3.075, -0.774, 9.976], ["Ta", 4.613, 0.757, 10.164], ["Ta", 3.075, -1.025, 12.162], ["N", 4.613, 0.501, 12.338], ["Ta", 3.075, 2.023, 12.505], ["Ta", 4.613, 0.234, 14.51], ["N", 3.075, 1.762, 14.682], ["Ta", 3.075, -2.283, 14.847], ["Ta", 3.075, 1.492, 16.853], ["N", 3.075, -2.553, 17.018], ["Ta", 4.613, -1.024, 17.19], ["Ta", 3.075, -2.814, 19.195], ["N", 4.613, -1.292, 19.362], ["Ta", 3.075, 0.234, 19.538], ["Ta", 4.613, -1.548, 21.536], ["N", 3.075, -0.017, 21.724], ["Ta", 4.613, 1.505, 21.845], ["Ta", 3.075, -0.113, 23.82], ["N", 4.613, 1.382, 24.175], ["Ta", 1.538, -2.719, 24.058]]}, "run_times": ["r²SCAN relaxation of a bulk crystal, in VASP, 2 runs (3 atoms): 51 to 266 s each on 16 vCPUs (AMD EPYC).", "r²SCAN bands of a bulk crystal, in VASP (3 atoms): 279 s on 32 vCPUs (Intel Xeon).", "PBEsol relaxation of a bulk crystal, in VASP, 2 runs (3 atoms): 14 to 103 s each on 16 vCPUs (AMD EPYC).", "PBEsol bands of a bulk crystal, in VASP (3 atoms): 78 s on 32 vCPUs (AMD EPYC).", "RPBE relaxation of a bulk crystal, in VASP, 2 runs (3 atoms): 65 to 81 s each on 16 vCPUs (AMD EPYC).", "RPBE bands of a bulk crystal, in VASP (3 atoms): 139 s on 32 vCPUs (AMD EPYC).", "PBEsol bands with spin–orbit coupling of a bulk crystal, in VASP (3 atoms): 361 s on 32 vCPUs (Intel Xeon).", "PBEsol relaxation of a film, in VASP, 2 runs (24 atoms): 1,762 to 2,515 s each on 32 vCPUs (AMD EPYC).", "r²SCAN relaxation of a film, in VASP (24 atoms): 3,349 s on 32 vCPUs (Intel Xeon).", "r²SCAN single point of a film, in VASP, 2 runs (24 atoms): 611 to 1,751 s each on 32 vCPUs (AMD EPYC).", "r²SCAN bands of a film, in VASP (24 atoms): 3,890 s on 32 vCPUs (AMD EPYC).", "r²SCAN single point of a bulk crystal, in VASP (3 atoms): 471 s on 16 vCPUs (Intel Xeon).", "PBEsol bands of a film, in VASP (24 atoms): 1,619 s on 32 vCPUs (Intel Xeon).", "PBEsol single point of a bulk crystal, in VASP (3 atoms): 222 s on 16 vCPUs (AMD EPYC).", "RPBE bands of a film, in VASP (24 atoms): 1,902 s on 32 vCPUs (AMD EPYC).", "RPBE single point of a bulk crystal, in VASP (3 atoms): 357 s on 16 vCPUs (AMD EPYC).", "PBEsol bands with spin–orbit coupling of a film, in VASP (24 atoms): 4,196 s on 32 vCPUs (AMD EPYC)."]}